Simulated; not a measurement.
{"formula": "LaIr3Si2", "space_group": "P6/mmm", "property": "orbital make-up of the electronic states", "method": {"name": "r²SCAN, with Löwdin's projections of the states", "program": "our DFT code", "known_error": "In our tests on 61 crystals, our DFT code and VASP agreed within 0.05 eV on a centre and 1 point on a share nine times in ten, but another choice of orbitals often changes a share by 10 to 60% of itself, and typically moves a centre by 0.1 eV, or by 0.3 for an early metal's d and 0.7 for a metal's p."}, "notes": ["Our DFT code projects the states on free atoms' orbitals, made orthogonal by Löwdin's method, and our own script averages over energy, so counts and shares are approximate.", "A shell's centre is the mean energy of the middle 80% of its filled states, over all its element's atoms, and its marks are the means around their 10% and 90% points. Its count includes its share of the bonds, so a formally empty shell has one too.", "Energies are from the Fermi level, and states are counted down to −12 eV, or −17 for La 5d and Si 3p. A shell may have gaps between its marks, so its centre is a mean and needn't be a level. Weight in a distant band can pull a mark far out, and the centre too.", "Densities of states are of both spins, and are converged to about 5%, except beside narrow peaks and in dips. Those at the Fermi level are averaged over about 0.1 eV, so beside a steep edge they take in its tail.", "The rest of the states lies in shells that aren't named, such as most elements' outer s, or in no orbital, as between the atoms. Most metals' empty p shells aren't projected on, so their neighbours' counts and shares take in part of that weight.", "The d shell of La is wide enough to take in part of the neighbours' states, so its weight in the filled states and at the Fermi level can be too high.", "The f shell of La is empty in the free atom, so its count is mixed in from other states, and its weight in the filled states and at the Fermi level depends much on the projection.", "These states are calculated without spin–orbit coupling, which would split Ir 5d."], "structure": {"cell": {"a": 5.632, "c": 3.668}, "sites": [["La", "1a", 0, 0, 0], ["Ir", "3g", 0.5, 0, 0.5], ["Si", "2c", "1/3", "2/3", 0]], "relaxed_in": "r²SCAN", "starting_structure": "a calculated one from the Alexandria database"}, "values": {"filled_shells": {"La 5d": {"electrons_per_atom": 2.1, "centre_eV": -3.23, "lower_mark_eV": -8.0, "upper_mark_eV": -0.7}, "La 4f": {"electrons_per_atom": 0.2, "centre_eV": -2.29, "lower_mark_eV": -5.3, "upper_mark_eV": -0.5}, "Ir 5d": {"electrons_per_atom": 8.1, "centre_eV": -3.33, "lower_mark_eV": -6.2, "upper_mark_eV": -1.3}, "Si 3p": {"electrons_per_atom": 2.7, "centre_eV": -4.76, "lower_mark_eV": -7.8, "upper_mark_eV": -1.3}}, "states_at_the_fermi_level_per_eV_per_atom": 0.31, "mean_states_per_eV_per_atom_in_ranges_from_the_fermi_level": {"−1.5 to 0 eV": 0.55, "−0.3 to 0 eV": 0.37, "0 to 0.3 eV": 0.26, "0 to 1.5 eV": 0.38}, "shares_at_the_fermi_level_percent": {"Ir 5d": 45, "Si 3p": 21, "La 5d": 11, "La 4f": 3, "the rest": 20}, "states_at_the_fermi_level_per_eV_per_atom_of_its_element": {"La 5d": 0.21, "La 4f": 0.055, "Ir 5d": 0.28, "Si 3p": 0.19}}, "ground_state": {"method": "r²SCAN", "program": "our DFT code", "energy_above_hull_meV_per_atom": 25, "magnetic_order": "none"}, "notes_on_the_results": {"notes": ["Within 1.5 eV of the Fermi level the density of states, per eV and atom and averaged over about 0.1 eV, is highest (1.06) at the lower end of that range. Within 1.5 eV of the Fermi level it is lowest (0.23) at +0.55 eV.", "The remaining notes are on the crystal's structure and ground state.", "The crystal lies 25 meV per atom above another structure of this formula, one built by analogy with a form of PrIr₃Si₂, in space group Imma."]}, "run_times": {"this_property": ["Our DFT code, r²SCAN single point with density of states (6 atoms, 490 k-points, 3,528-point k-mesh for the density of states): 33 s on 4 vCPUs (Intel Xeon)."]}}